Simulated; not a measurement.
{"formula": "LiPN2", "space_group": "I-42d", "property": "Seebeck coefficient against doping and temperature", "of": {"carriers": "electrons"}, "method": {"name": "Boltzmann equation at a constant relaxation time, on r²SCAN's bands with spin–orbit coupling", "program": "The DFT code and BoltzTraP2 26.3.1", "known_error": "In our only tests with gaps over 1 eV in r²SCAN, on three oxides and TiCoSb, whose gaps reach 2.2 eV, it fell short of all 14 measured coefficients, typically by a third."}, "notes": ["BoltzTraP2 interpolated the bands from 182 k-points that symmetry leaves distinct, and misses further points near the edges by about 1 meV.", "Each mass is that of one parabolic band with as many electrons and the same conductivity or Seebeck coefficient.", "The values without an axis are for grains of all orientations side by side.", "While one sign of carrier conducts, the coefficient depends on how the relaxation time changes with energy, and not on its length. The second set of values has scattering in proportion to the density of states, which in doped crystals missed measurements by more, nearly always falling short, and sometimes had the wrong sign.", "The highest power factor is sought among the dopings of 10¹⁷ to 10²¹ per cm³ that give the coefficient the carriers' own sign, and leave the Fermi level within 0.5 eV of the gap.", "Doping only moves the Fermi level in the static crystal's bands, which is crude at 10²¹ per cm³. Phonon drag and polarons are left out, and whether the crystal can be so doped or so heated isn't calculated.", "The remaining notes are on the crystal's structure and ground state.", "The gap in r²SCAN is typically 20 to 30% too narrow, by our tests."], "caution": "Some of these results are doubtful; see the notes after them.", "structure": {"cell": {"a": 4.527, "c": 7.252}, "sites": [["Li", "4a", 0, 0, 0], ["P", "4b", 0, 0, 0.5], ["N", "8d", 0.3314, 0.25, 0.125]], "relaxed_in": "r²SCAN", "starting_structure": "a measured one from the Crystallography Open Database"}, "values": {"net_doping_per_cm3": [1e+18, 1e+19, 1e+20, 1e+21], "seebeck_coefficient_microvolt_per_K": {"300 K": [-390, -201, -62, null], "600 K": [-480, -285, -114, null], "900 K": [-533, -336, -154, null]}, "seebeck_coefficient_with_scattering_by_density_of_states_microvolt_per_K": {"300 K": [-342, -160, -41, null], "600 K": [-434, -241, -82, null], "900 K": [-486, -290, -116, null]}, "seebeck_coefficient_by_axis_microvolt_per_K": {"a": {"300 K": [-390, -201, -62, null], "600 K": [-480, -285, -114, null], "900 K": [-533, -336, -154, null]}, "c": {"300 K": [-390, -201, -62, null], "600 K": [-480, -285, -114, null], "900 K": [-533, -336, -154, null]}}, "conductivity_over_relaxation_time_1e18_per_ohm_m_s": {"300 K": [0.063, 0.63, 6.1, null], "600 K": [0.062, 0.62, 6.1, null], "900 K": [0.061, 0.61, 6.0, null]}, "conductivity_over_relaxation_time_by_axis_1e18_per_ohm_m_s": {"a": {"300 K": [0.056, 0.56, 5.5, null], "600 K": [0.056, 0.56, 5.5, null], "900 K": [0.055, 0.55, 5.4, null]}, "c": {"300 K": [0.076, 0.76, 7.4, null], "600 K": [0.075, 0.75, 7.4, null], "900 K": [0.074, 0.74, 7.3, null]}}, "fermi_level_above_the_conduction_band_bottom_eV": {"300 K": [-0.05, 0.02, 0.17, null], "600 K": [-0.16, -0.03, 0.16, null], "900 K": [-0.29, -0.1, 0.14, null]}, "conductivity_mass_in_electron_masses": {"300 K": [0.45, 0.45, 0.46, null], "600 K": [0.45, 0.45, 0.46, null], "900 K": [0.46, 0.46, 0.47, null]}, "seebeck_mass_in_electron_masses": {"300 K": [0.45, 0.45, 0.45, null], "600 K": [0.45, 0.45, 0.45, null], "900 K": [0.45, 0.45, 0.45, null]}, "highest_power_factor_over_relaxation_time_1e10_W_per_m_K2_s": {"300 K": 2.8, "600 K": 8.0, "900 K": 14}, "doping_at_that_power_factor_per_cm3": {"300 K": 3e+19, "600 K": 8e+19, "900 K": 1e+20}, "seebeck_coefficient_at_that_power_factor_microvolt_per_K": {"300 K": -130, "600 K": -130, "900 K": -133}, "gap_of_these_bands_eV": 4.35}, "ground_state": {"method": "r²SCAN", "program": "dft", "energy_above_hull_meV_per_atom": 0, "magnetic_order": "none"}, "notes_on_the_results": {"notes": ["The bands have a gap of 4.35 eV, against a gap of 4.35 eV without spin–orbit coupling.", "Within 0.3 eV of their bottom, the conduction bands have minima at Γ (one valley).", "A null Seebeck coefficient at one doping is where the Fermi level would lie over 0.5 eV beyond the gap, which wasn't calculated."]}, "run_times": {"this_property": ["r²SCAN+SOC single point with band energies, 2 runs (8 atoms, 5×5×5 k-mesh): 4 s (bands at 59 k-points) and 10 s (bands at 144 k-points) on 16 vCPUs (AMD EPYC).", "r²SCAN+SOC single point with band energies (8 atoms, 5×5×5 k-mesh, bands at 19 k-points): 8 s on 4 vCPUs (AMD EPYC).", "BoltzTraP2, band interpolation and Boltzmann transport (8 atoms, 10 bands, 182 irreducible k-points): 10 s on 4 vCPUs (AMD EPYC).", "BoltzTraP2, band interpolation and search for valleys (8 atoms, 10 bands, 182 irreducible k-points): 6 s on 4 vCPUs (AMD EPYC).", "Together these used 5.3 vCPU-minutes."]}}